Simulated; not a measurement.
{"material": "amorphous Si₀.₇Ba₀.₃O₁.₀₃N₀.₄₄ on monolayer MoSe₂", "family": "amorphous insulators on monolayer channels", "design": {"channel": "MoSe2", "host": "Si", "guest": "Ba", "share": 0.3, "nitrogen": 0.3}, "what": "one periodic stack of amorphous Si₀.₇Ba₀.₃O₁.₀₃N₀.₄₄ and monolayer MoSe₂, with two interfaces", "formula": "Ba16Mo12H8N24O58Se24Si37", "method": "A stack is periodic, with one perfect trigonal prismatic sheet of 12 formula units between the two faces of a film of the insulator. The film was melted and quenched alone by the learned potential PET-MAD, with every mass set to 25 u, and four hydrogens on each face, which extra anions balance (two H₂O in an oxide). Restraints kept it within 21 Å, the anions apart, and each hydrogen on an anion near its face. That potential, with D3's dispersion, laid the sheet on the film and set the stack's height. Then r²SCAN+rVV10 relaxed its atoms for up to about eight steps at Γ, and r²SCAN at one other k-point lined up the sheet and the film's middle by the potentials at their atoms. The insulator's edges are medians over 6 cells of the glass alone, which PET-MAD quenched and r²SCAN relaxed. They are from PBE0 with 1/ε∞ of exact exchange, in one snapshot of PET-MAD's zero-point and 300 K vibrations. The sheet is cut from the 2H crystal, as r²SCAN+rVV10 relaxes that. Its edges are the free sheet's in HSE06, each moved as spin–orbit coupling moves r²SCAN's. The code is our DFT code, but for the crystal, the spin–orbit shifts and the glass's ε∞, which are VASP's. VASP is version 6.6.1, in our patched build r9 for the channel, and its unpatched build for the permittivity. Stacks and cells of the glass are tested by their structures, with limits of our own, and those that fail are left out of the means. A stack fails if its film flew apart in the melt, if its film is polarised, if it holds a molecule of N₂, or if it partly crystallised. A cell of the glass fails for either of the last two reasons, and also counts as partly crystallised if neighbouring cations' bond-order vectors q₆ overlap by over 0.5 on average. One with a bond between two anions is also run in r²SCAN on 2×2×2 k-points, and fails unless it has a gap of at least 0.5 eV there. Any that fail several tests are counted under only one. The method's own check against measurements was made without these tests. A film counts as polarised if its ions' formal charges, such as −2 for O, add up to a dipole of over 15 e Å, or if its potential varies by over 1 eV with depth. That potential is r²SCAN's at the atoms, less the bulk glass's, averaged over each of six layers 3 Å deep, and without the part that the two surfaces share in the median of this design's films.", "check_against_measurements": {"summary": "This method failed its check, against 20 barriers for holes by photoemission on MoS₂ and WS₂ of one or more layers. A change of insulator was 1.31 eV off (root mean square), where 0.5 was allowed and predicting no change gives 1.28. The values were 1.0 eV off, and the worst, one each of TiO₂ and ZnO, 2.5 eV. Three changes of channel on silica were 0.95 eV off, against 0.57. Six conduction edges by internal photoemission were from 0.4 eV too low to 1.4 eV too high. These figures are from before hydrogen was tethered to the anions in the melt. The channel's gap, which the barrier for electrons subtracts, is unchecked, as are the density, the permittivity and the bonds.", "properties": {}}, "caveats": ["A stack has a gap if r²SCAN gives it over 0.3 eV at its one k-point. The others are averaged in, and the mean is unsound if they are the majority.", "By our own rule, a cell is partly crystallised if its cations' strongest Bragg peak is over half a perfect crystal's. Glassy ones have 0.15 to 0.4 of it, and some lie between.", "The hybrid's gaps of these glasses can miss those of real films by about 2 eV either way. Silica's is 9.9 eV against a measured 8.9 (Afanas'ev and Stesmans, 2000).", "The quick quench leaves defects in some films, such as molecules of water, or silicon with under four anions."], "caution": "Some of these results are doubtful; see the notes after them.", "this_stack": {"electron_barrier_ev": 2.558, "hole_barrier_ev": 1.159, "r2scan_gap_at_one_k_point_ev": 1.189}, "mean_of_all_stacks": {"electron_barrier_ev": 2.597, "hole_barrier_ev": 1.118, "percent_with_a_gap": 100.0}, "stacks_in_the_mean": "4 of 16", "partly_crystallised": false, "strongest_bragg_peak_of_the_cations": 0.171, "closest_pair_across_without_hydrogen": {"atoms": "Se–O", "angstrom": 2.8}, "hydrogens_on_no_anion": 0, "oxygens_with_two_or_more_hydrogens": 0, "silicons_with_under_four_anions": 1, "quench_ps": 14.7, "structure_from_learned_potential": {"lattice_angstrom": [[11.46, 0.0, 0.0], [-5.73, 9.924, 0.0], [0.0, 0.0, 27.608]], "sites_fractional": [["Mo", 0.1738, 0.683, 0.0652], ["Se", 0.8404, 0.3466, 0.0053], ["Se", 0.8417, 0.3518, 0.1251], ["Mo", 0.3417, 0.0164, 0.0664], ["Se", 0.0095, 0.6848, 0.0044], ["Se", 0.0058, 0.6802, 0.1248], ["Mo", 0.1728, 0.1827, 0.0658], ["Se", 0.8425, 0.8521, 0.0072], ["Se", 0.8404, 0.8481, 0.1258], ["Mo", 0.3421, 0.5177, 0.0655], ["Se", 0.0068, 0.1818, 0.0057], ["Se", 0.0073, 0.1833, 0.1261], ["Mo", 0.5078, 0.8488, 0.0667], ["Se", 0.1744, 0.5157, 0.0054], ["Se", 0.1741, 0.5159, 0.1247], ["Mo", 0.5087, 0.3499, 0.0648], ["Se", 0.1755, 0.0165, 0.0062], ["Se", 0.1735, 0.0162, 0.1257], ["Mo", 0.6745, 0.6824, 0.0653], ["Se", 0.3403, 0.3497, 0.0061], ["Se", 0.3408, 0.35, 0.1243], ["Mo", 0.8413, 0.0174, 0.0665], ["Se", 0.5081, 0.6841, 0.0057], ["Se", 0.509, 0.6814, 0.1259], ["Mo", 0.6742, 0.1827, 0.0665], ["Se", 0.3428, 0.8509, 0.0061], ["Se", 0.3397, 0.8482, 0.1262], ["Mo", 0.8427, 0.517, 0.0639], ["Se", 0.5077, 0.1815, 0.0062], ["Se", 0.5079, 0.1854, 0.1258], ["Mo", 0.0081, 0.8484, 0.0659], ["Se", 0.6749, 0.5166, 0.004], ["Se", 0.6772, 0.5165, 0.1233], ["Mo", 0.0072, 0.3483, 0.0656], ["Se", 0.6734, 0.016, 0.0068], ["Se", 0.6742, 0.0161, 0.1267], ["N", 0.0069, 0.2456, 0.5798], ["Ba", 0.6051, 0.7529, 0.3401], ["O", 0.7133, 0.9147, 0.5196], ["N", 0.1511, 0.5305, 0.6969], ["O", 0.2206, 0.4996, 0.6042], ["Si", 0.2455, 0.0904, 0.7774], ["O", 0.4412, 0.5019, 0.5023], ["O", 0.8311, 0.8967, 0.7307], ["Si", 0.5298, 0.3556, 0.7899], ["N", 0.9396, 0.6209, 0.4078], ["Si", 0.8289, 0.8198, 0.7806], ["O", 0.0521, 0.746, 0.2415], ["O", 0.6738, 0.3739, 0.7726], ["Si", 0.1562, 0.8449, 0.649], ["O", 0.3277, 0.5189, 0.4183], ["Si", 0.928, 0.8536, 0.5914], ["Si", 0.0074, 0.3958, 0.3267], ["Si", 0.0517, 0.5078, 0.7435], ["O", 0.8282, 0.7791, 0.8958], ["O", 0.2372, 0.1508, 0.7237], ["O", 0.5789, 0.5643, 0.4164], ["N", 0.8371, 0.3233, 0.8318], ["N", 0.3355, 0.0565, 0.4496], ["O", 0.5294, 0.3958, 0.2127], ["Si", 0.3046, 0.8029, 0.3525], ["N", 0.9807, 0.9846, 0.5505], ["O", 0.4837, 0.1648, 0.8948], ["N", 0.3999, 0.2006, 0.802], ["O", 0.8964, 0.9019, 0.6432], ["O", 0.5035, 0.4486, 0.7525], ["Si", 0.0008, 0.6611, 0.3518], ["Si", 0.6366, 0.069, 0.7134], ["Ba", 0.9272, 0.3708, 0.5167], ["Si", 0.86, 0.9356, 0.8811], ["O", 0.0551, 0.8303, 0.6041], ["Si", 0.5993, 0.2419, 0.5456], ["N", 0.483, 0.7903, 0.2494], ["N", 0.7667, 0.6203, 0.2351], ["Si", 0.4348, 0.481, 0.4404], ["O", 0.1619, 0.8136, 0.4544], ["Ba", 0.2712, 0.3507, 0.323], ["N", 0.4813, 0.2753, 0.5143], ["N", 0.6405, 0.0192, 0.3112], ["Si", 0.5097, 0.9376, 0.2726], ["O", 0.6497, 0.8319, 0.6578], ["O", 0.5527, 0.127, 0.6844], ["N", 0.2108, 0.9337, 0.7796], ["Si", 0.4239, 0.2389, 0.8644], ["Si", 0.7728, 0.8099, 0.6794], ["Ba", 0.6897, 0.4544, 0.3582], ["Si", 0.7882, 0.1377, 0.2903], ["O", 0.8682, 0.932, 0.3485], ["O", 0.7216, 0.3824, 0.568], ["Ba", 0.7393, 0.0693, 0.596], ["Ba", 0.7487, 0.5921, 0.4965], ["O", 0.9018, 0.097, 0.2758], ["Si", 0.7789, 0.3113, 0.7745], ["O", 0.4432, 0.2589, 0.6545], ["Si", 0.366, 0.3307, 0.51], ["O", 0.4973, 0.6668, 0.7298], ["O", 0.9379, 0.769, 0.7823], ["O", 0.9031, 0.6982, 0.3203], ["Si", 0.9546, 0.002, 0.3011], ["O", 0.1466, 0.5805, 0.4434], ["Ba", 0.2607, 0.9849, 0.5434], ["Ba", 0.2094, 0.6351, 0.2448], ["O", 0.0922, 0.434, 0.7892], ["N", 0.283, 0.24, 0.8854], ["Si", 0.2305, 0.6102, 0.6489], ["Ba", 0.4609, 0.7359, 0.5414], ["Ba", 0.0676, 0.9616, 0.4064], ["O", 0.1178, 0.0901, 0.3123], ["O", 0.0697, 0.6471, 0.7709], ["Si", 0.6109, 0.5225, 0.2514], ["Si", 0.2784, 0.1771, 0.6668], ["O", 0.0472, 0.5112, 0.8766], ["O", 0.0211, 0.0365, 0.8919], ["N", 0.2733, 0.6437, 0.3471], ["Si", 0.8614, 0.9489, 0.5026], ["O", 0.6743, 0.191, 0.5073], ["O", 0.4923, 0.044, 0.2345], ["Si", 0.0854, 0.7951, 0.7585], ["O", 0.6738, 0.1439, 0.7664], ["N", 0.5153, 0.1165, 0.5873], ["Ba", 0.0178, 0.2075, 0.7196], ["Si", 0.445, 0.2193, 0.4516], ["O", 0.7688, 0.2096, 0.2409], ["O", 0.0929, 0.3945, 0.2815], ["Si", 0.1706, 0.3319, 0.6004], ["Si", 0.9114, 0.732, 0.2603], ["O", 0.8572, 0.2611, 0.332], ["O", 0.8668, 0.8523, 0.4629], ["Si", 0.0482, 0.1571, 0.5406], ["N", 0.2778, 0.0176, 0.648], ["N", 0.7081, 0.6462, 0.6926], ["Ba", 0.7524, 0.4575, 0.6591], ["O", 0.5275, 0.9073, 0.7194], ["O", 0.8003, 0.7213, 0.5728], ["Si", 0.5125, 0.7772, 0.6905], ["N", 0.0436, 0.2655, 0.8651], ["O", 0.8469, 0.9256, 0.8219], ["O", 0.0876, 0.3988, 0.3772], ["Si", 0.3309, 0.907, 0.4487], ["Si", 0.2124, 0.5478, 0.3963], ["N", 0.4021, 0.883, 0.3995], ["Si", 0.0035, 0.3787, 0.8393], ["O", 0.2018, 0.7356, 0.6304], ["Ba", 0.8318, 0.5606, 0.8524], ["O", 0.7711, 0.1025, 0.6859], ["O", 0.9419, 0.891, 0.2595], ["N", 0.2002, 0.2556, 0.6462], ["Ba", 0.6206, 0.0674, 0.8624], ["N", 0.223, 0.274, 0.5434], ["O", 0.6849, 0.6805, 0.7888], ["O", 0.5519, 0.3997, 0.8483], ["O", 0.1376, 0.1313, 0.805], ["O", 0.3603, 0.8854, 0.3004], ["O", 0.3979, 0.7103, 0.6491], ["O", 0.9798, 0.6045, 0.5036], ["O", 0.3867, 0.8741, 0.4983], ["N", 0.53, 0.5064, 0.3017], ["O", 0.7623, 0.9803, 0.9032], ["O", 0.9849, 0.5264, 0.3233], ["O", 0.1523, 0.7951, 0.3495], ["O", 0.5781, 0.2729, 0.4187], ["Si", 0.1246, 0.1714, 0.8607], ["Ba", 0.6482, 0.0874, 0.4167], ["N", 0.3554, 0.3078, 0.4452], ["N", 0.8887, 0.393, 0.7302], ["Si", 0.0517, 0.6526, 0.4524], ["O", 0.0687, 0.7923, 0.6982], ["O", 0.9591, 0.1203, 0.4884], ["Si", 0.5984, 0.6068, 0.7387], ["Ba", 0.227, 0.9897, 0.2512], ["Si", 0.4539, 0.122, 0.641], ["H", 0.5787, 0.1195, 0.225], ["H", 0.441, 0.3754, 0.2024], ["H", 0.5505, 0.7946, 0.2246], ["H", 0.8449, 0.2547, 0.2195], ["H", 0.8059, 0.7615, 0.9298], ["H", 0.1423, 0.5708, 0.881], ["H", 0.2852, 0.2587, 0.9214], ["H", 0.9779, 0.2209, 0.8931]]}, "structure_after_r2scan": {"lattice_angstrom": [[11.46, 0.0, 0.0], [-5.73, 9.924, 0.0], [0.0, 0.0, 27.608]], "sites_fractional": [["Mo", 0.1075, 0.6831, 0.0656], ["Se", 0.7744, 0.3475, 0.0043], ["Se", 0.7737, 0.3503, 0.1251], ["Mo", 0.275, 0.016, 0.0663], ["Se", 0.9433, 0.6842, 0.0045], ["Se", 0.9392, 0.6806, 0.1253], ["Mo", 0.1077, 0.1828, 0.0663], ["Se", 0.7753, 0.8504, 0.0058], ["Se", 0.7739, 0.8486, 0.126], ["Mo", 0.2749, 0.5164, 0.0657], ["Se", 0.9423, 0.1825, 0.0052], ["Se", 0.9403, 0.1825, 0.126], ["Mo", 0.4419, 0.8492, 0.0657], ["Se", 0.108, 0.516, 0.0056], ["Se", 0.1064, 0.5154, 0.1254], ["Mo", 0.4421, 0.3497, 0.0652], ["Se", 0.1088, 0.0164, 0.0062], ["Se", 0.107, 0.015, 0.1265], ["Mo", 0.6082, 0.6831, 0.0647], ["Se", 0.2734, 0.3491, 0.006], ["Se", 0.2765, 0.3503, 0.1261], ["Mo", 0.7752, 0.0165, 0.0654], ["Se", 0.4404, 0.6826, 0.005], ["Se", 0.4424, 0.6824, 0.1257], ["Mo", 0.6072, 0.1822, 0.0651], ["Se", 0.2753, 0.8503, 0.0057], ["Se", 0.2751, 0.8483, 0.1263], ["Mo", 0.7758, 0.5165, 0.0639], ["Se", 0.4396, 0.1813, 0.0054], ["Se", 0.4421, 0.1837, 0.1257], ["Mo", 0.9409, 0.8484, 0.0657], ["Se", 0.6077, 0.516, 0.0039], ["Se", 0.6117, 0.5186, 0.1235], ["Mo", 0.9404, 0.3482, 0.0653], ["Se", 0.608, 0.0157, 0.005], ["Se", 0.609, 0.0163, 0.1255], ["N", 0.0268, 0.2481, 0.5829], ["Ba", 0.5994, 0.7399, 0.3396], ["O", 0.7255, 0.9139, 0.5252], ["N", 0.1741, 0.535, 0.6975], ["O", 0.2446, 0.5049, 0.6044], ["Si", 0.2722, 0.1, 0.7786], ["O", 0.46, 0.5044, 0.5031], ["O", 0.8524, 0.9043, 0.732], ["Si", 0.554, 0.3643, 0.7915], ["N", 0.9543, 0.6096, 0.4042], ["Si", 0.8501, 0.8281, 0.7818], ["O", 0.0499, 0.7169, 0.2356], ["O", 0.6982, 0.3847, 0.7732], ["Si", 0.1813, 0.8516, 0.6496], ["O", 0.3605, 0.539, 0.4184], ["Si", 0.9491, 0.856, 0.5935], ["Si", 0.0319, 0.3828, 0.3272], ["Si", 0.0731, 0.5159, 0.7434], ["O", 0.8515, 0.7909, 0.8989], ["O", 0.271, 0.1627, 0.7246], ["O", 0.6023, 0.5663, 0.4182], ["N", 0.8618, 0.3306, 0.8311], ["N", 0.3286, 0.0544, 0.448], ["O", 0.5114, 0.3849, 0.2116], ["Si", 0.3149, 0.8032, 0.3499], ["N", 0.996, 0.9845, 0.5518], ["O", 0.5181, 0.1835, 0.8986], ["N", 0.4265, 0.2081, 0.8046], ["O", 0.9194, 0.9066, 0.645], ["O", 0.5242, 0.4555, 0.7545], ["Si", 0.0129, 0.6442, 0.3477], ["Si", 0.6637, 0.076, 0.714], ["Ba", 0.9412, 0.364, 0.5161], ["Si", 0.8853, 0.9465, 0.8822], ["O", 0.0807, 0.8393, 0.6049], ["Si", 0.6133, 0.2417, 0.5426], ["N", 0.5012, 0.7959, 0.2457], ["N", 0.7599, 0.595, 0.2332], ["Si", 0.4567, 0.4877, 0.4413], ["O", 0.1685, 0.8067, 0.4518], ["Ba", 0.2798, 0.3165, 0.3325], ["N", 0.4922, 0.2721, 0.5116], ["N", 0.6508, 0.0198, 0.3109], ["Si", 0.5235, 0.9402, 0.2708], ["O", 0.6716, 0.8379, 0.6589], ["O", 0.5882, 0.1333, 0.6792], ["N", 0.2302, 0.9412, 0.781], ["Si", 0.4528, 0.2503, 0.8667], ["Si", 0.7947, 0.8164, 0.681], ["Ba", 0.6988, 0.4538, 0.3595], ["Si", 0.8035, 0.128, 0.2901], ["O", 0.8648, 0.9032, 0.3439], ["O", 0.7339, 0.3811, 0.5664], ["Ba", 0.7576, 0.0743, 0.6002], ["Ba", 0.7631, 0.5895, 0.5008], ["O", 0.9023, 0.0714, 0.2718], ["Si", 0.8019, 0.3201, 0.7741], ["O", 0.4722, 0.2641, 0.6539], ["Si", 0.3801, 0.3324, 0.5089], ["O", 0.518, 0.6737, 0.7314], ["O", 0.9586, 0.7761, 0.7824], ["O", 0.909, 0.6714, 0.3156], ["Si", 0.9539, 0.9752, 0.297], ["O", 0.1645, 0.5784, 0.4428], ["Ba", 0.2774, 0.9947, 0.5432], ["Ba", 0.2284, 0.6207, 0.2465], ["O", 0.1146, 0.4422, 0.789], ["N", 0.3082, 0.245, 0.8875], ["Si", 0.2532, 0.6151, 0.6493], ["Ba", 0.4698, 0.7422, 0.5409], ["Ba", 0.0591, 0.9339, 0.404], ["O", 0.1164, 0.0632, 0.3091], ["O", 0.0905, 0.6547, 0.7712], ["Si", 0.6051, 0.5041, 0.2517], ["Si", 0.3076, 0.1848, 0.6673], ["O", 0.0683, 0.5162, 0.8774], ["O", 0.0466, 0.0452, 0.8919], ["N", 0.2908, 0.6459, 0.3465], ["Si", 0.8724, 0.949, 0.5058], ["O", 0.6883, 0.1958, 0.5027], ["O", 0.5037, 0.0498, 0.235], ["Si", 0.1065, 0.803, 0.7587], ["O", 0.6921, 0.1537, 0.7661], ["N", 0.5309, 0.1156, 0.5841], ["Ba", 0.0522, 0.225, 0.7205], ["Si", 0.4479, 0.2149, 0.4489], ["O", 0.7929, 0.2118, 0.2425], ["O", 0.1219, 0.3801, 0.2838], ["Si", 0.1933, 0.3364, 0.601], ["Si", 0.9112, 0.7048, 0.2561], ["O", 0.8857, 0.2441, 0.3335], ["O", 0.8717, 0.8508, 0.4653], ["Si", 0.0628, 0.1575, 0.5428], ["N", 0.3047, 0.0234, 0.6492], ["N", 0.7291, 0.6532, 0.6948], ["Ba", 0.7627, 0.4607, 0.6592], ["O", 0.5504, 0.9152, 0.72], ["O", 0.8235, 0.7194, 0.5766], ["Si", 0.5345, 0.7836, 0.6916], ["N", 0.0711, 0.2759, 0.8656], ["O", 0.871, 0.9354, 0.823], ["O", 0.1152, 0.3961, 0.3784], ["Si", 0.3358, 0.9097, 0.4463], ["Si", 0.2345, 0.5503, 0.3959], ["N", 0.4083, 0.8923, 0.3962], ["Si", 0.0279, 0.3864, 0.8392], ["O", 0.2241, 0.7403, 0.6305], ["Ba", 0.8634, 0.5735, 0.8506], ["O", 0.8011, 0.1062, 0.6897], ["O", 0.943, 0.8646, 0.2555], ["N", 0.2304, 0.2638, 0.6461], ["Ba", 0.651, 0.0825, 0.8634], ["N", 0.2379, 0.2757, 0.5428], ["O", 0.7061, 0.6889, 0.7908], ["O", 0.5775, 0.4105, 0.8497], ["O", 0.1662, 0.1452, 0.8053], ["O", 0.3711, 0.8799, 0.2969], ["O", 0.4204, 0.7166, 0.65], ["O", 0.9909, 0.5955, 0.5012], ["O", 0.3984, 0.8818, 0.4952], ["N", 0.5285, 0.4911, 0.3032], ["O", 0.7885, 0.9923, 0.9049], ["O", 0.0053, 0.5105, 0.3212], ["O", 0.159, 0.7856, 0.3434], ["O", 0.5753, 0.2587, 0.4139], ["Si", 0.1513, 0.1811, 0.8612], ["Ba", 0.6571, 0.084, 0.4152], ["N", 0.3685, 0.3142, 0.4437], ["N", 0.9105, 0.4014, 0.7296], ["Si", 0.0639, 0.6446, 0.4501], ["O", 0.0927, 0.8007, 0.6986], ["O", 0.9674, 0.1207, 0.4919], ["Si", 0.6194, 0.6138, 0.7406], ["Ba", 0.2225, 0.9639, 0.2468], ["Si", 0.479, 0.1253, 0.6392], ["H", 0.5897, 0.1253, 0.2253], ["H", 0.4163, 0.3427, 0.2175], ["H", 0.5779, 0.803, 0.2249], ["H", 0.8685, 0.2457, 0.2207], ["H", 0.7802, 0.7539, 0.9227], ["H", 0.1609, 0.5664, 0.8876], ["H", 0.3067, 0.2575, 0.9239], ["H", 0.0083, 0.2349, 0.8946]]}, "definitions": "The barrier for holes is the channel's valence edge less the insulator's, and that for electrons is the insulator's conduction edge less the channel's. By our own rule, the glass's valence edge passes over one filled level for every 20 anions, which in oxides usually puts it 0.2 to 0.7 eV under the highest, and with nitrogen can put it further. Its conduction edge passes over up to as many empty levels that are spread over fewer than ten atoms.", "notes_on_the_results": {"caveats": ["The barriers rest on the dipoles of the film's faces, which the potential and the assumed amount of hydrogen set, and the standard errors leave that out. The potential feels no long-range field, and nothing keeps a film unpolarised. So a stack's barriers are for the film's middle, between faces whose own can differ by up to 1 eV in the stacks that count. An insulator that is grown on a sheet may meet it quite differently, and its screening of the sheet's gap isn't included."]}, "run_times": ["r²SCAN and HSE06 on the channel in our DFT code, 2 runs (3 to 12 atoms): 10 to 58 s each on 16 vCPUs (AMD EPYC).", "melt, quench and vibrations of the glass with PET-MAD, 6 runs (114 atoms): 2,363 to 2,524 s each on 4 vCPUs (AMD EPYC).", "r²SCAN relaxation of the glass in our DFT code, 6 runs (114 atoms): 222 to 1,171 s each on 16 vCPUs (AMD EPYC, Intel Xeon).", "levels of the glass in our DFT code, once with HSE06 and twice with dielectric-dependent PBE0, 6 runs (114 atoms): 201 to 452 s each on 16 vCPUs (AMD EPYC).", "melt and quench of the film with PET-MAD, 16 runs (143 atoms): 2,017 to 3,082 s each on 4 vCPUs (AMD EPYC).", "relaxation of the sheet on the film with PET-MAD and D3, 16 runs (179 atoms): 481 to 896 s each on 4 vCPUs (AMD EPYC).", "r²SCAN+rVV10 relaxation of the stack in our DFT code, 16 runs (179 atoms): 82 to 290 s each on 16 vCPUs (AMD EPYC, Intel Xeon)."]}